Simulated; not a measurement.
{"formula": "Nb3V5Ir4B8", "space_group": "Pm", "property": "Mössbauer parameters", "of": {"nucleus": "193Ir"}, "method": {"name": "r²SCAN", "program": "dft", "known_error": "These runs use's own PAW data, which differ from the ground state's."}, "notes": ["Spin–orbit coupling is left out, which can move the gradients at and beside Ir. In our tests it moved some heavy elements' by next to nothing, and Bi's in Bi₂Se₃ by over half."], "structure": {"cell": {"a": 7.259, "b": 3.204, "c": 9.316, "beta": 90.14}, "sites": [["Nb", "1a", 0, 0, 0], ["Nb", "1a", 0.3541, 0, 0.2592], ["Nb", "1b", 0.4996, 0.5, 0.7569], ["V", "1a", 0.6082, 0, 0.9946], ["V", "1a", 0.7494, 0, 0.2694], ["V", "1b", 0.1042, 0.5, 0.7637], ["V", "1b", 0.2437, 0.5, 0.494], ["V", "1b", 0.8592, 0.5, 0.4989], ["Ir", "1a", 0.5484, 0, 0.5208], ["Ir", "1a", 0.8101, 0, 0.7333], ["Ir", "1b", 0.0423, 0.5, 0.2401], ["Ir", "1b", 0.3108, 0.5, 0.021], ["B", "1a", 0.0473, 0, 0.3992], ["B", "1a", 0.0565, 0, 0.5894], ["B", "1a", 0.2854, 0, 0.6649], ["B", "1a", 0.2937, 0, 0.8596], ["B", "1b", 0.5628, 0.5, 0.3647], ["B", "1b", 0.5671, 0.5, 0.1692], ["B", "1b", 0.7889, 0.5, 0.0924], ["B", "1b", 0.7963, 0.5, 0.8951]], "relaxed_in": "r²SCAN", "starting_structure": "a calculated one from the Alexandria database"}, "values": {"sites": {"Ir1": {"isomer_shift_mm_per_s": 0.82, "quadrupole_splitting_mm_per_s": 2.31, "Vzz_1e21_V_per_m2": 13.8, "asymmetry": 0.72, "Vzz_axis": "along b"}, "Ir2": {"isomer_shift_mm_per_s": 0.88, "quadrupole_splitting_mm_per_s": 2.47, "Vzz_1e21_V_per_m2": 15.8, "asymmetry": 0.31, "Vzz_axis": "along b"}, "Ir3": {"isomer_shift_mm_per_s": 0.95, "quadrupole_splitting_mm_per_s": 2.08, "Vzz_1e21_V_per_m2": 13.5, "asymmetry": 0.12, "Vzz_axis": "along b"}, "Ir4": {"isomer_shift_mm_per_s": 0.88, "quadrupole_splitting_mm_per_s": 2.04, "Vzz_1e21_V_per_m2": 12.9, "asymmetry": 0.34, "Vzz_axis": "along b"}}, "mean_isomer_shift_mm_per_s": 0.88}, "ground_state": {"method": "r²SCAN", "program": "dft", "energy_above_hull_meV_per_atom": 81, "magnetic_order": "none"}, "notes_on_the_results": {"notes": ["The parameters are for atoms at rest. Velocities are for the γ ray of 73 keV. The splitting has the sign of eQVzz, for the ground level's tabulated quadrupole moment Q of +751 mb (Stone, IAEA, INDC(NDS)-0833, 2021). A site's number counts its element's sites in the structure's order.", "By Löwdin's projections in the DFT code, Ir1's d orbitals hold 7.81 electrons, and dxy + dx²−y² − (dxz + dyz)/2 − dz² is −0.12, with z along the axis of Vzz; Ir2's d orbitals hold 7.80 electrons, and dxy + dx²−y² − (dxz + dyz)/2 − dz² is −0.12, with z along the axis of Vzz; Ir3's d orbitals hold 7.80 electrons, and dxy + dx²−y² − (dxz + dyz)/2 − dz² is −0.11, with z along the axis of Vzz. These counts move charge from anions to cations, so they compare only between sites with like neighbours, and to about 0.03 electron. A positive imbalance makes Vzz more positive, but uneven p orbitals, which aren't counted, often outweigh it.", "The isomer shift is against Ir metal, from the density at the nucleus by a straight line that is fitted to the measured shifts of 7 sites. So few sites make the known error itself unsure, and five of them are complex ions, which we calculated in salts of our own choice."]}, "run_times": {"this_property": ["r²SCAN single point with electric field gradients (20 atoms, 840 k-points): 65 s on 16 vCPUs (Intel Xeon).", "r²SCAN single point with electric field gradients on a coarser k-mesh as a check (20 atoms, 400 k-points): 2.6 min on 4 vCPUs (Intel Xeon).", "r²SCAN single point (20 atoms, 400 k-points): 67 s on 16 vCPUs (Intel Xeon).", "Together these used 46 vCPU-minutes."]}}